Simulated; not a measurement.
{"reaction": "[Cr(H₂O)₆]³⁺ + C₅H₇O₂⁻ ⇌ [Cr(C₅H₇O₂)(H₂O)₄]²⁺ + 2 H₂O", "what": "Binding of C₅H₇O₂⁻, to give Cr(III) with 1 × acetylacetonate, at a net charge of +2", "ligand": {"name": "acetylacetonate", "as_a_neutral_molecule": "C₅H₈O₂", "SMILES_without_its_movable_protons,_and_with_its_donors_numbered": "CC(=[O:1])[CH-:3]C(C)=[O:2]"}, "about": "An equilibrium in water at 25 °C and infinite dilution, of the sort that decides what wet etches, cleans and polishes dissolve and keep in solution. A complex here has one central atom, and is given in its lowest form found, with whatever number of bound waters that has. Ions and ligands are crossed to fill series, so many of these species would really precipitate, polymerise or react further, or form too slowly to be seen, and none of that is considered.", "series": ["Binding of C₅H₇O₂⁻, to give M(III) with 1 × acetylacetonate, at a net charge of +2", "Binding of L, with a charge of −1, to give Cr(III) with 1 × L, at a net charge of +2", "Binding of C₅H₇O₂⁻, to give Cr(III) with n × acetylacetonate, at a net charge of +3 − n"], "method": {"solvent": "There are two models of the water, both inside a continuum. The fuller one gives each solute 12 explicit outer waters, beyond any that are bound to its centre. The other has no outer waters. The continuum has no hydrogen bonds, and hydrates small or highly charged ions too weakly, so without outer waters a reaction that neutralises charge is often too favourable by many powers of ten.", "structures": "The learned potential OrbMol-v2, with a cheap continuum and corrections from DFT, searched the number of bound waters, the donors, the protons' places, the shape and the conformation. The lowest forms were then relaxed in B3LYP-D4 by PySCF, in C-PCM water with SMD's radii, with def2-SVP on H to F, def2-TZVP on heavier atoms (less the main groups' f functions), and diffuse functions on N, chalcogens and halogens. They were ranked by their free energy in ωB97M-V, the main method, less 8 kJ/mol for each bound water, which is our estimate of its gain from outer waters. The lowest was given outer waters, as were any close second and any likely form with one or two more bound waters, which may last only among outer ones. The lowest of those was then taken, by that method and the potential's vibrations, or by DFT's own where those were in doubt. It's used in every method. The model with no outer waters uses the form from which that cluster was begun, which needn't be its own lowest. Except under its clusters, a species is described below as it is with no outer waters.", "outer_waters": "The learned potential searched about 250 arrangements of the outer waters on that form, and B3LYP-D4 relaxed the whole of the likeliest cluster in which the solute keeps its protons and ligands. Its vibrations are from one-sided differences of DFT's forces, less the potential's estimate of their anharmonic error. A solute X has the chemical potential of X(H₂O)₁₂, less that of (H₂O)₁₂ at a twelfth of the liquid's concentration. One minimum so stands for the liquid's many arrangements. Bound waters may come off as it relaxes, which leaves more than 12 outer ones, and those further ones are subtracted at water's own chemical potential. The solute's conformation isn't searched again among the waters, so it may keep an inner hydrogen bond that they would really open. A free ligand, or an ion with only water's ligands, usually has the mean of two or three independent searches. Any CCSD(T) value with outer waters is ωB97M-V's, plus what CCSD(T) changes in the reaction without them, in which each proton is for this counted as H₃O⁺ less H₂O. There is none if a species has another form among the waters.", "free_energies": "All methods share the terms for nuclear motion: a rigid rotor with B3LYP-D4's unscaled harmonic vibrations, from differences of its forces, with Grimme's free-rotor entropy for modes under about 100 cm⁻¹. Small imaginary wavenumbers, which waters' nearly free turns often give, count as real. The terms include the spin's multiplicity and the symmetry number, which for a complex and its clusters is that of its donors on the nearest ideal polyhedron, halved if it's chiral and its ligand isn't. A linear complex has the whole molecule's, if that is larger. Other forms, conformers and orbital degeneracy aren't counted. Solutes are at 1 mol/L, and water is the pure liquid.", "energies": "Final energies are single points by PySCF, in the def2-TZVPD basis with density fitting, in SMD's continuum of water at 25 °C, with SMD18's radii for Br and I and at least 2 Å for each metal. Elements past Kr have def2's scalar-relativistic core potentials, and there is no other relativity, no spin–orbit coupling and no counterpoise correction. The second continuum is C-PCM, with 1.2 times the van der Waals radii (1.32 Å for H, and at least 2.4 Å for metals) and no surface tensions. The values in a vacuum are on the same structures. There most ions with two or more negative charges don't bind their last electrons, which only the basis holds in. Open shells are unrestricted. Several fillings of the centre's open shell were tried where its levels lie close.", "water": "With outer waters, a water molecule's chemical potential is the step from (H₂O)₁₂ to (H₂O)₁₃, by the means of about 16 searches of each. Without them, it's that of one molecule in the continuum, at 55.34 mol/L.", "properties": "Charges, spins and Wiberg's bond orders are of ωB97M-V's orbitals in SMD, in intrinsic atomic orbitals that are built on the free atoms' Hartree–Fock orbitals. The frontier levels are that calculation's too, where the lowest empty one is often a diffuse state, and the dipole is about the centre of mass.", "tests": "Of 464 species that were searched again with twice the starts, 13 came out over 14 kJ/mol lower with outer waters, which is 2.5 powers of ten in a constant, and 13 as much higher. The largest fall was 25 kJ/mol. Of 925 searches of outer waters on ions that had several, 1 ended over 25 kJ/mol above their middle one, or the lower of two. Such a stray is left out, but wouldn't be noticed in a complex with a ligand, which nearly always has only one. In 189 reactions with no outer waters, ωB97M-V/def2-QZVPPD was 2.9 kJ/mol from the main method on average (4.2% of their free energies' mean size). In 189 reactions with no outer waters, ωB97M-V by Psi4 was 0.9 kJ/mol from the main method on average (1.3% of their free energies' mean size).", "runs": "The runs below include those on rival forms, whose warnings needn't apply to the forms that are used."}, "results": [{"model": "with 12 outer waters", "equation": "[Cr(H₂O)₆]³⁺ + C₅H₇O₂⁻ ⇌ [Cr(C₅H₇O₂)(H₂O)₄]²⁺ + 2 H₂O", "known_error": "Against 553 binding constants that were measured, or follow from measured constants, ωB97M-V's values with 12 outer waters were 2.5 powers of ten off on average (50% of their mean size), with a mean error of +1.8. The other methods' average misses were: PBE0-D3(BJ) 3.3, r²SCAN-D4 2.9, CCSD(T) 2.5 (on 131). Between like-charged cases that differ only in the ion or the ligand, the 2741 changes were off by 67% of their measured mean size, and 92% of the 1754 of a power of ten or more had the right sign. Within one oxidation state, the 2708 changes were off by 67% of their measured mean size, and 92% of the 1736 of a power of ten or more had the right sign. The check of ωB97M-V, whose marks were 2 powers of ten, 50% and 85%, was missed. For the 172 with a ligand that we class, like this one, as binding by two donors, the mean error was +2.3, with a standard deviation of 1.8. For the 51 with this case's charges, the mean error was +0.3, with a standard deviation of 2.1. For the 16 with this ion, the mean error was +0.8, with a standard deviation of 3.0. For the 27 with this ligand, the mean error was +2.8, with a standard deviation of 1.5.", "scatter": "Independent searches of one solute's outer waters scatter by about 6 kJ/mol, which here is a standard deviation of about 1.3 in the value.", "log₁₀ K of binding": {"ωB97M-V": 14.3, "PBE0-D3(BJ)": 15.4, "r²SCAN-D4": 15.1}, "agreement": "The 3 methods agree in sign, and span 1.1, or 8% of ωB97M-V's value. They share the structures and the model of the water, whose errors aren't in that spread."}, {"model": "with no outer waters", "equation": "[Cr(H₂O)₆]³⁺ + C₅H₇O₂⁻ ⇌ [Cr(C₅H₇O₂)(H₂O)₄]²⁺ + 2 H₂O", "known_error": "Against 553 binding constants that were measured, or follow from measured constants, ωB97M-V's values with no outer waters were 9.3 powers of ten off on average (185% of their mean size), with a mean error of +9.3. The other methods' average misses were: PBE0-D3(BJ) 10.0, r²SCAN-D4 10.1, LC-ωPBE-D3(BJ) 10.4, CCSD(T) 9.1 (on 188). Between like-charged cases that differ only in the ion or the ligand, the 2741 changes were off by 121% of their measured mean size, and 93% of the 1754 of a power of ten or more had the right sign. Within one oxidation state, the 2708 changes were off by 120% of their measured mean size, and 93% of the 1736 of a power of ten or more had the right sign. The check of ωB97M-V, whose marks were 2 powers of ten, 50% and 85%, was missed. For the 172 with a ligand that we class, like this one, as binding by two donors, the mean error was +9.8, with a standard deviation of 4.6. For the 51 with this case's charges, the mean error was +10.5, with a standard deviation of 5.4. For the 16 with this ion, the mean error was +14.1, with a standard deviation of 9.2. For the 27 with this ligand, the mean error was +10.1, with a standard deviation of 3.0.", "log₁₀ K of binding": {"ωB97M-V": 27.1, "PBE0-D3(BJ)": 27.9, "r²SCAN-D4": 28.4, "LC-ωPBE-D3(BJ)": 28.1}, "agreement": "The 4 methods agree in sign, and span 1.3, or 5% of ωB97M-V's value. They share the structures and the model of the water, whose errors aren't in that spread.", "in_another_continuum": {"ωB97M-V in C-PCM": 37.1}}], "free_energy's_parts_kJ_per_mol": {"ωB97M-V energy in a vacuum": -1472.5, "ωB97M-V SMD solvation": 1331.5, "B3LYP-D4 nuclear motion, with spin and symmetry": -13.9, "total with no outer waters": -154.9, "ωB97M-V change to the model with outer waters": 73.1, "total with 12 outer waters": -81.8}, "species": [{"species": "[Cr(H₂O)₆]³⁺", "spin": "quartet", "spins_tried": ["quartet"], "ωB97M-V_⟨S²⟩": 3.763, "coordination_number": 6, "shape": "octahedral", "bonds_to_the_centre": [{"donor": "H₂O", "B3LYP-D4_lengths_Å": [1.988, 1.991, 1.991, 1.993, 1.995, 1.996], "ωB97M-V_bond_orders": [0.37, 0.37, 0.37, 0.37, 0.36, 0.36]}], "ωB97M-V_charges_e": {"Cr": 1.64, "H₂O, on average": 0.23}, "ωB97M-V_spin_on_the_centre": 2.94, "most_positive_proton": {"on": "O", "ωB97M-V_charge_e": 0.457, "B3LYP-D4_bond_length_Å": 0.974}, "ωB97M-V_levels_eV": {"highest filled": -12.449, "lowest empty": -0.584}, "ωB97M-V_dipole_D": 4.31, "ωB97M-V_SMD_solvation_energy_kJ_per_mol": -1988.0, "B3LYP-D4_zero_point_energy_kJ_per_mol": 400.4, "symmetry_number": 24, "searched": {"relaxations by the learned potential": 264, "constitutions ranked by DFT": 5, "forms that DFT began to relax": 3}, "its_clusters_with_outer_waters": [{"hydrogen_bonds_given_to_the_outer_waters": 12, "hydrogen_bonds_taken_from_them": 3, "ωB97M-V_charge_on_them_e": 1.01, "B3LYP-D4_bonds_to_the_centre_Å": {"H₂O": [1.98, 1.987, 1.99, 2.017, 2.017, 2.024]}, "ωB97M-V_chemical_potential_less_that_with_no_outer_waters_kJ_per_mol": -96.3}, {"hydrogen_bonds_given_to_the_outer_waters": 12, "hydrogen_bonds_taken_from_them": 2, "ωB97M-V_charge_on_them_e": 1.02, "B3LYP-D4_bonds_to_the_centre_Å": {"H₂O": [1.986, 1.995, 1.997, 2.0, 2.007, 2.009]}, "ωB97M-V_chemical_potential_less_that_with_no_outer_waters_kJ_per_mol": -104.4}, {"hydrogen_bonds_given_to_the_outer_waters": 12, "hydrogen_bonds_taken_from_them": 2, "ωB97M-V_charge_on_them_e": 1.03, "B3LYP-D4_bonds_to_the_centre_Å": {"H₂O": [1.986, 1.988, 1.999, 2.001, 2.006, 2.012]}, "ωB97M-V_chemical_potential_less_that_with_no_outer_waters_kJ_per_mol": -103.5}]}, {"species": "C₅H₇O₂⁻", "spin": "singlet", "ωB97M-V_most_negative_donor's_charge_e": -0.73, "ωB97M-V_levels_eV": {"highest filled": -7.917, "lowest empty": 1.159}, "ωB97M-V_dipole_D": 3.38, "ωB97M-V_SMD_solvation_energy_kJ_per_mol": -252.1, "B3LYP-D4_zero_point_energy_kJ_per_mol": 285.4, "symmetry_number": 1, "searched": {"relaxations by the learned potential": 176, "constitutions ranked by DFT": 1, "forms that DFT began to relax": 3}, "its_clusters_with_outer_waters": [{"hydrogen_bonds_given_to_the_outer_waters": 0, "hydrogen_bonds_taken_from_them": 6, "ωB97M-V_charge_on_them_e": -0.41, "ωB97M-V_chemical_potential_less_that_with_no_outer_waters_kJ_per_mol": -14.3}, {"hydrogen_bonds_given_to_the_outer_waters": 0, "hydrogen_bonds_taken_from_them": 5, "ωB97M-V_charge_on_them_e": -0.37, "ωB97M-V_chemical_potential_less_that_with_no_outer_waters_kJ_per_mol": -11.1}, {"hydrogen_bonds_given_to_the_outer_waters": 0, "hydrogen_bonds_taken_from_them": 5, "ωB97M-V_charge_on_them_e": -0.37, "ωB97M-V_chemical_potential_less_that_with_no_outer_waters_kJ_per_mol": -7.1}]}, {"species": "[Cr(C₅H₇O₂)(H₂O)₄]²⁺", "spin": "quartet", "spins_tried": ["quartet"], "ωB97M-V_⟨S²⟩": 3.767, "coordination_number": 6, "shape": "octahedral", "opposite_each_other": ["H₂O and H₂O", "H₂O and carbonyl O of C₅H₇O₂", "H₂O and carbonyl O of C₅H₇O₂"], "bonds_to_the_centre": [{"donor": "carbonyl O of C₅H₇O₂", "B3LYP-D4_lengths_Å": [1.905, 1.911], "ωB97M-V_bond_orders": [0.5, 0.49]}, {"donor": "H₂O", "B3LYP-D4_lengths_Å": [2.019, 2.023, 2.041, 2.051], "ωB97M-V_bond_orders": [0.34, 0.33, 0.29, 0.29]}], "ωB97M-V_charges_e": {"Cr": 1.56, "C₅H₇O₂": -0.34, "H₂O, on average": 0.19}, "ωB97M-V_spin_on_the_centre": 2.93, "most_positive_proton": {"on": "O", "ωB97M-V_charge_e": 0.45, "B3LYP-D4_bond_length_Å": 0.974}, "ωB97M-V_levels_eV": {"highest filled": -9.369, "lowest empty": -0.347}, "ωB97M-V_dipole_D": 9.54, "ωB97M-V_SMD_solvation_energy_kJ_per_mol": -847.0, "B3LYP-D4_zero_point_energy_kJ_per_mol": 561.5, "symmetry_number": 2, "searched": {"relaxations by the learned potential": 440, "constitutions ranked by DFT": 26, "forms that DFT began to relax": 5}, "B3LYP-D4_harmonic_wavenumbers_cm⁻¹": "52 69 82 85 96 115 126 152 159 164 167 176 178 180 193 223 250 263 296 309 382 392 414 432 434 454 485 486 495 529 569 623 675 696 698 708 724 751 819 965 970 1025 1030 1036 1049 1212 1310 1344 1356 1364 1416 1416 1432 1434 1559 1573 1584 1586 1589 1592 3038 3038 3113 3114 3168 3168 3237 3714 3718 3724 3726 3786 3791 3798 3801", "B3LYP-D4_atoms_Å": "Cr 0.000 0.000 0.000; C -1.387 1.455 -3.706; C -1.415 0.688 -2.421; O -0.359 0.811 -1.687; C -2.520 -0.099 -2.074; C -2.613 -0.852 -0.894; C -3.832 -1.667 -0.594; O -1.685 -0.903 -0.001; H -2.309 1.324 -4.284; H -1.233 2.524 -3.485; H -0.522 1.121 -4.304; H -3.361 -0.129 -2.764; H -4.270 -1.320 0.357; H -4.580 -1.596 -1.392; H -3.537 -2.719 -0.450; O -0.820 1.593 0.940; O 0.390 -0.826 1.825; O 1.833 0.909 0.144; O 0.921 -1.536 -0.931; H -0.468 1.821 1.818; H -0.862 2.422 0.431; H -0.098 -1.632 2.071; H 1.319 -0.970 2.075; H 1.840 1.882 0.130; H 2.509 0.621 -0.494; H 0.947 -2.383 -0.451; H 0.603 -1.738 -1.829", "its_clusters_with_outer_waters": [{"hydrogen_bonds_given_to_the_outer_waters": 8, "hydrogen_bonds_taken_from_them": 2, "ωB97M-V_charge_on_them_e": 0.62, "B3LYP-D4_bonds_to_the_centre_Å": {"carbonyl O of C₅H₇O₂": [1.937, 1.947], "H₂O": [1.99, 1.99, 2.029, 2.037]}, "ωB97M-V_chemical_potential_less_that_with_no_outer_waters_kJ_per_mol": -57.3}], "the_first_cluster's_B3LYP-D4_atoms_Å": "Cr 0.000 0.000 0.000; C -1.330 1.705 -3.666; C -1.417 1.048 -2.322; O -0.285 0.813 -1.746; C -2.662 0.715 -1.774; C -2.853 0.053 -0.547; C -4.234 -0.281 -0.070; O -1.899 -0.308 0.231; H -2.319 1.960 -4.065; H -0.709 2.611 -3.592; H -0.822 1.020 -4.365; H -3.549 0.970 -2.351; H -4.404 0.209 0.903; H -5.007 0.035 -0.780; H -4.304 -1.368 0.098; O -0.243 1.832 0.855; O 0.314 -0.866 1.807; O 1.952 0.379 -0.077; O 0.228 -1.778 -0.865; H -0.449 1.763 1.830; H 0.558 2.407 0.775; H -0.263 -1.677 1.985; H 1.260 -1.126 1.973; H 2.183 1.343 -0.052; H 2.596 -0.080 -0.683; H 0.873 -2.401 -0.410; H 0.472 -1.798 -1.831; O 2.190 2.984 0.417; H 2.386 3.666 -0.242; H 2.989 2.913 1.007; O -1.246 -2.918 2.259; H -2.037 -2.776 1.717; H -0.820 -3.737 1.893; O 4.375 2.454 1.889; H 4.206 2.371 2.840; H 4.570 1.537 1.581; O 0.123 -5.066 1.300; H -0.332 -5.561 0.602; H 0.844 -4.572 0.840; O -0.736 1.203 3.397; H -0.160 1.592 4.073; H -0.307 0.358 3.145; O 1.994 0.616 -3.377; H 1.953 1.214 -4.138; H 1.238 0.861 -2.798; O 3.855 -0.564 -1.657; H 3.444 -0.098 -2.416; H 3.765 -1.525 -1.861; O 4.854 -0.118 0.943; H 5.768 -0.423 1.058; H 4.658 -0.218 -0.014; O 3.268 -3.196 -2.211; H 3.813 -3.799 -2.738; H 2.506 -2.934 -2.781; O 2.889 -1.652 2.128; H 3.200 -1.998 2.977; H 3.624 -1.094 1.769; O 1.115 -1.965 -3.386; H 0.518 -2.213 -4.108; H 1.436 -1.051 -3.587; O 1.997 -3.401 0.214; H 2.447 -2.844 0.894; H 2.594 -3.459 -0.566"}], "run_times": ["a search by a learned potential (OrbMol-v2, with a cheap continuum), with single points by B3LYP-D4 in C-PCM water in PySCF, 3 runs (3 to 19 atoms): 18 to 192 s each on 8 vCPUs (AMD EPYC).", "relaxation of the likeliest forms by B3LYP-D4 in C-PCM water, in PySCF (19 atoms): 407 s on 8 vCPUs (AMD EPYC).", "a search by a learned potential (OrbMol-v2, with a cheap continuum), with single points and forces by B3LYP-D4 in C-PCM water in PySCF (19 atoms): 285 s on 8 vCPUs (AMD EPYC).", "relaxation of the likeliest forms by B3LYP-D4 in C-PCM water, in PySCF, 2 runs (3 to 14 atoms): 17 to 129 s each on 4 vCPUs (AMD EPYC).", "vibrations by B3LYP-D4 in C-PCM water, in PySCF, 2 runs (3 to 14 atoms): 5 to 218 s each on 4 vCPUs (AMD EPYC).", "def2-TZVPD single points in PySCF, in four functionals in SMD water, and in ωB97M-V also in C-PCM and a vacuum, 10 runs (3 to 27 atoms): 11 to 1,900 s each on 4 vCPUs (AMD EPYC).", "vibrations by B3LYP-D4 in C-PCM water, in PySCF, 2 runs (19 to 27 atoms): 349 to 1,394 s each on 16 vCPUs (AMD EPYC).", "a search of outer waters by a learned potential (OrbMol-v2, with a cheap continuum), 7 runs (50 to 63 atoms): 605 to 1,444 s each on 32 vCPUs (AMD EPYC, Intel Xeon).", "relaxation with outer waters by B3LYP-D4 in C-PCM water, in PySCF, 6 runs (50 to 55 atoms): 524 to 1,339 s each on 16 vCPUs (AMD EPYC, Intel Xeon).", "vibrations with outer waters by B3LYP-D4 in C-PCM water, in PySCF, 20 runs (50 to 63 atoms): 952 to 2,544 s each on 32 vCPUs (AMD EPYC, Intel Xeon).", "def2-TZVPD single points in PySCF, in three functionals in SMD water, 6 runs (50 to 55 atoms): 1,127 to 2,023 s each on 16 vCPUs (AMD EPYC, Intel Xeon).", "a search by a learned potential (OrbMol-v2, with a cheap continuum), with single points and forces by B3LYP-D4 in C-PCM water in PySCF, 2 runs (30 atoms): 678 to 893 s each on 16 vCPUs (AMD EPYC).", "relaxation of the likeliest forms by B3LYP-D4 in C-PCM water, in PySCF (27 atoms): 1,085 s on 16 vCPUs (AMD EPYC).", "relaxation with outer waters by B3LYP-D4 in C-PCM water, in PySCF (63 atoms): 983 s on 32 vCPUs (AMD EPYC).", "def2-TZVPD single points in PySCF, in three functionals in SMD water (63 atoms): 1,567 s on 32 vCPUs (AMD EPYC)."]}